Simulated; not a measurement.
{"formula": "MgMn2(PO4)2", "space_group": "Amm2", "property": "relaxed structure and formation energy", "method": {"name": "r²SCAN+U (U = 1.7 eV on Mn)", "program": "dft", "known_error": "On oxides and halides with a U in our tests, it missed measured formation enthalpies by 0.03 eV per atom and volumes by 1% on average. Its competing phases and elements may have used any of our builds. Put on one zero, their energies agreed within 0.13 meV per atom in nine of ten, but about one magnetic run in fifty ended in another state."}, "notes": ["A learned potential took the relaxation's first steps, and DFT finished it. No distortion of lower symmetry was looked for, except any that an order of spins or orbitals brings, so the crystal may be unstable against one.", "The hull is built from a list of measured and predicted phases of these elements, in the same method. Most of those were relaxed by a learned potential and then loosely by DFT, which in a few left the potential's cell as it was.", "The energies of the metals with a U, and of O₂, F₂ and Cl₂, each have a shift that is fitted to measured formation enthalpies.", "A label such as P1 counts that element's sites, in the structure's order.", "The formation energy is relative to hcp Mg, Mn's fitted energy, black P (measured enthalpies usually start from red P or else from white P, which lies higher) and O₂'s fitted energy.", "The relaxed crystal is itself among the listed phases, one from the Materials Project.", "In our tests on oxides of divalent Mn or Ni, the gap in r²SCAN with a U was mostly too narrow, by up to 1.8 eV.", "r²SCAN+U can choose the wrong magnetic order, or give one to a crystal that really has none."], "values": {"formation_energy_eV_per_atom": -2.523, "energy_above_hull_meV_per_atom": 80, "band_gap_eV": 3.73, "gap_is_direct": false, "least_direct_gap_eV": 3.91, "density_g_per_cm3": 3.64, "volume_Å3_per_atom": 11.38, "magnetic_order": "antiferromagnetic", "kind_of_order_is_decided_in_this_method": true, "net_moment_μB_per_formula_unit": 0.0, "dimensions_of_bonding": 3, "is_polar": true, "nearest_neighbours_Å": {"P–O": 1.5, "Mg–O": 2.0, "Mn–O": 2.06}, "neighbours": {"Mg": "4 O (2 at 2.00 and 2 at 2.08 Å) [MgO₄, with angles of 72, 105 and 143°]", "Mn": "6 O at 2.06 to 2.33 Å [MnO₆ octahedron, uneven bonds, angles 84 to 93°]", "P1 and P2": "4 O at 1.50 to 1.59 Å", "O1": "1 P at 1.50 Å and 1 Mn at 2.06 Å (P–O–Mn 137°)", "O2": "1 P at 1.56 Å, 1 Mg at 2.00 Å and 1 Mn at 2.18 Å", "O3": "1 P at 1.59 Å, 1 Mg at 2.08 Å and 2 Mn at 2.33 Å", "O4": "1 P at 1.54 Å and 2 Mn at 2.13 Å"}, "shortest_distances_of_other_pairs_Å": {"Mn–Mn": 2.95, "Mg–Mn": 3.29}, "lowest_mixture_of_other_formulas": [{"formula": "Mn3(PO4)2", "space_group": "P2_1/c", "share_of_atoms": 0.667, "formation_energy_eV_per_atom": -2.431, "structure_is_from": "the Materials Project"}, {"formula": "Mg3(PO4)2", "space_group": "P2_1/c", "share_of_atoms": 0.333, "formation_energy_eV_per_atom": -2.946, "structure_is_from": "the Materials Project"}], "energy_above_that_mixture_meV_per_atom": 80}, "structure": {"cell": {"a": 6.361, "b": 5.572, "c": 8.35}, "sites": [["Mg", "2a", 0, 0, 0], ["Mn", "4c", 0.268, 0, 0.3364], ["P", "2a", 0, 0, 0.6782], ["P", "2b", 0.5, 0, 0.9716], ["O", "4c", 0.1957, 0, 0.5775], ["O", "4c", 0.2977, 0, 0.0763], ["O", "4d", 0, 0.2204, 0.7988], ["O", "4e", 0.5, 0.227, 0.8671]], "relaxed_in": "r²SCAN+U (U = 1.7 eV on Mn)", "before_relaxation": {"source": "a calculated one from the Materials Project", "space_group": "Amm2", "cell": {"a": 6.465, "b": 5.601, "c": 8.424}, "sites": [["Mg", "2a", 0, 0, 0], ["Mn", "4c", 0.2663, 0, 0.3352], ["P", "2a", 0, 0, 0.677], ["P", "2b", 0.5, 0, 0.9708], ["O", "4c", 0.1945, 0, 0.5773], ["O", "4c", 0.2986, 0, 0.0751], ["O", "4d", 0, 0.2213, 0.7982], ["O", "4e", 0.5, 0.2281, 0.8666]]}}, "notes_on_the_results": {"notes": ["Through its 4 O, Mg shares an edge with 1 P, and corners with 6 Mn and 2 P. Through its 6 O, Mn shares edges with 2 Mn, and corners with 3 Mg and 6 P. Through its 4 O, P1 shares an edge with 1 Mg, and corners with 6 Mn. Through its 4 O, P2 shares corners with 2 Mg and 6 Mn.", "Another structure of this formula, one from the Materials Project in space group P-1, lies 47 meV per atom below the crystal. That structure has a formation energy of −2.569 eV per atom and 12.1 Å³ per atom, and is listed with 13 atoms in its primitive cell. On its own mesh of k-points, that structure's gap is 4.0 eV in r²SCAN+U (a full calculation may find another magnetic order, and a gap that differs by about 1 eV).", "Occupations of the d shells' natural orbitals, out of 1 for each spin, with U = 1.7 eV on Mn: Mn, majority 1.00 × 3, 0.99 × 2 and minority 0.09, 0.07, 0.03 × 2, 0.02.", "The band gap is indirect, from a point near k = (0.49, 0.68, 0) to Γ. The least direct gap lies at Γ. Here k is in the reciprocal axes of the conventional cell."]}, "run_times": {"relaxation_and_ground_state": ["The learned potential PET-OMat, first guess at the structure, which DFT may not use (13 atoms): 10 s on 4 vCPUs (AMD EPYC).", "r²SCAN+U single point, 15 runs (spin-polarised): from 16 s (13 atoms, 60 k-points, light settings) to 28 s (26 atoms, 32 k-points, light settings) on 4 vCPUs (Intel Xeon), summing to 5.3 min.", "r²SCAN+U single point, 2 runs (13 atoms, 288 k-points, spin-polarised): 17 to 18 s each on 16 vCPUs (Intel Xeon).", "r²SCAN+U relaxation, 2 runs (13 atoms, 60 k-points, spin-polarised): 16 s (6 steps) and 21 s (7 steps) on 16 vCPUs (Intel Xeon).", "r²SCAN+U single point with band energies, 3 runs (13 atoms, 288 k-points, spin-polarised): from 24 s (bands at 15 k-points) to 40 s (bands at 130 k-points) on 16 vCPUs (Intel Xeon), summing to 93 s.", "Together these used 66 vCPU-minutes."]}}